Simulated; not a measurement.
{"material": "amorphous Ta₅₂Ti₂₁Nb₇Te₂₀ oxide", "nominal_atomic_percent": {"Nb": 2.12, "O": 69.65, "Ta": 15.78, "Te": 6.07, "Ti": 6.37}, "how_its_cells_were_made": "The learned potential PET-MAD-S 1.6 cooled 6 melts of about 100 atoms (starting temperature 3800 to 4300 K) at 83 to 95 K/ps, with its pressure corrected to DFT's, to 45% of their starting temperature, and then to 300 K in a few ps. VASP, in r²SCAN+rVV10 without spin, then relaxed each glass's atoms and volume at 0 K. Springs kept the hot anions from pairing. So fast a quench leaves more disorder than a real glass has, and the composition may really crystallise or unmix.", "cell": "Number 2 of 6. One cell's values scatter about the glass's.", "atoms_in_the_cell": {"Nb": 2, "O": 71, "Ta": 16, "Te": 6, "Ti": 7}, "structure": {"method": "A learned potential's quench, last relaxed in r²SCAN+rVV10 by our DFT code.", "cubic_cell_side_angstrom": 11.139, "positions_angstrom": {"Nb": [[10.97, 3.04, 0.6], [4.02, 4.98, 3.11]], "O": [[7.63, 10.48, 1.18], [4.19, 0.74, 4.86], [9.84, 7.74, 8.61], [10.99, 6.4, 5.91], [3.93, 1.96, 2.31], [5.06, 8.62, 0.49], [7.44, 6.68, 7.41], [6.25, 5.55, 10.54], [8.04, 0.92, 10.29], [2.56, 5.18, 6.72], [7.82, 3.7, 4.11], [5.68, 4.46, 2.46], [9.69, 9.25, 0.03], [5.16, 5.8, 5.96], [2.1, 10.27, 5.76], [4.14, 3.75, 11.03], [9.01, 4.65, 6.52], [0.55, 9.37, 1.63], [10.23, 3.32, 2.24], [2.09, 0.36, 7.89], [7.51, 6.49, 3.25], [6.12, 9.2, 7.76], [7.88, 9.97, 4.55], [9.92, 2.29, 4.81], [2.7, 4.36, 1.98], [3.59, 9.46, 9.24], [9.11, 8.53, 2.74], [3.83, 6.47, 0.5], [7.8, 1.17, 5.54], [1.01, 10.48, 10.26], [5.02, 7.14, 8.91], [8.94, 7.58, 5.66], [1.68, 2.7, 10.66], [0.69, 8.55, 4.31], [7.28, 8.47, 10.05], [1.07, 8.88, 8.04], [4.2, 10.88, 7.07], [6.24, 8.11, 5.31], [1.27, 2.27, 1.98], [10.33, 10.72, 5.34], [9.49, 3.02, 10.37], [1.53, 1.7, 4.99], [6.14, 0.63, 2.97], [3.93, 1.4, 9.52], [6.07, 10.64, 10.0], [11.06, 0.47, 3.1], [0.26, 1.6, 8.96], [2.25, 10.91, 3.01], [0.04, 5.65, 8.3], [0.41, 7.66, 10.64], [6.29, 3.41, 6.41], [3.81, 4.09, 4.63], [5.73, 1.46, 0.44], [0.04, 6.62, 2.73], [3.78, 8.1, 6.76], [10.7, 1.05, 0.45], [6.41, 0.91, 7.9], [3.47, 2.56, 6.89], [9.55, 10.53, 9.04], [4.49, 9.52, 2.76], [7.95, 4.18, 1.06], [2.59, 0.6, 0.52], [8.92, 2.27, 7.63], [3.98, 6.93, 3.12], [8.89, 5.41, 9.23], [2.45, 5.57, 9.49], [4.64, 4.56, 8.37], [0.12, 4.8, 11.04], [0.69, 4.41, 4.25], [9.41, 6.63, 0.49], [6.73, 3.05, 9.55]], "Ta": [[7.86, 8.1, 4.31], [10.34, 7.93, 1.54], [9.37, 6.36, 7.19], [10.97, 9.09, 9.46], [8.02, 3.09, 5.95], [8.1, 10.08, 10.49], [4.32, 5.39, 10.14], [0.93, 0.07, 1.44], [7.68, 4.41, 10.34], [9.55, 1.5, 9.14], [4.19, 0.26, 3.11], [5.35, 8.85, 9.78], [5.68, 7.24, 6.95], [2.8, 9.46, 7.47], [2.01, 0.96, 9.72], [0.35, 2.68, 3.81]], "Te": [[7.21, 1.18, 1.53], [1.6, 4.54, 8.16], [9.0, 0.4, 4.26], [0.96, 6.54, 4.44], [6.04, 10.75, 6.62], [3.61, 8.13, 1.65]], "Ti": [[5.74, 1.39, 9.65], [7.44, 4.78, 2.73], [10.46, 6.16, 10.16], [4.45, 4.17, 6.62], [3.01, 2.77, 1.0], [2.83, 1.09, 6.2], [0.84, 10.32, 4.44]]}}, "density": {"method": "The volume that VASP's r²SCAN+rVV10 gave after the learned potential's quench.", "known_error": "It was 4% from the measured density (root mean square) in 45 oxide glasses and dense films.", "g_per_cm3": 6.39}, "thermal_conductivity": {"method": "Calculated by the harmonic theory of Allen and Feldman, in r²SCAN+rVV10 without spin, by our plane-wave PAW DFT code. That relaxed the cell's atoms again at its volume, to 0.003 eV/Å, and found its force constants by perturbation theory, at 500 eV and Γ. They were interpolated to 4×4×4 wavevectors, with the long-ranged forces of the Born charges. A mode's diffusivity sums its couplings to the others by the heat flux, and we gave that sum's delta function a Gaussian's standard deviation of 1.1 meV, which is four spacings of the lower half of the modes. The modes have Bose–Einstein statistics, and the structure is frozen at every temperature. Anharmonicity, the long free paths of sound waves, any electrons' heat and a film's interfaces are left out.", "known_error": "It usually reads low, and it failed its check on films. For about 55 bulk oxide glasses at room temperature, it gave a median 0.8 of the measured value, and 0.65 to 1.1 for eight in ten. About a quarter of those were measured as diffusivities, which we multiplied by our own heat capacities. For 19 oxide and nitride films the median was 0.8 too, but that range was 0.5 to 1.6, and it predicted the changes between one laboratory's films no better than assuming none. In–Zn and In–Ga–Zn oxides read 0.45 to 0.75, and no oxide of Hf or Zr could be checked. Other temperatures are nearly unchecked, and the cold values can be much lower still, as Si₃N₄'s was at 100 K.", "at_300_k_w_per_m_k": 0.686, "along_x_y_and_z_at_300_k_w_per_m_k": [0.633, 0.74, 0.685], "by_temperature_w_per_m_k": {"100 K": 0.349, "150 K": 0.473, "200 K": 0.565, "250 K": 0.634, "300 K": 0.686, "400 K": 0.754, "500 K": 0.795, "600 K": 0.82}}, "dielectric_response": {"method": "Perturbation theory in r²SCAN+rVV10 by our DFT code, on a shifted 2×2×2 mesh, with the ions' part from the harmonic modes at Γ. One soft mode can dominate that part in a cell.", "known_error": "These weren't themselves checked against measurements. In 356 oxide cells both constants were a median 2% above those of a method in VASP, whose static constant erred by about 25% against measured oxides. That one was 1.6 to 1.8 times too high for five of nine films with much La or Zr, and only 0.4 to 0.6 of the four highest measured constants, those of Nb₂O₅, SrTa₂O₆, LaLuO₃ and a bismuth borate.", "electronic_dielectric_constant": 4.69, "static_dielectric_constant": 21.6, "mean_born_charges_e": {"Nb": 5.52, "O": -2.53, "Ta": 6.47, "Te": 4.45, "Ti": 5.49}}, "run_times": ["r²SCAN+rVV10 relaxation, perturbation theory with a field and Allen–Feldman sums in our DFT code (102 atoms): 674 s on 16 vCPUs (AMD EPYC)."]}